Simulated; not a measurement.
{"formula": "InAs", "space_group": "P6_3mc", "property": "infrared spectrum", "method": {"name": "r²SCAN+rVV10, from the harmonic vibrations at Γ and the Born charges, with the response to a field in r²SCAN", "program": "dft", "known_error": "In our tests of r²SCAN on 200 measured infrared and Raman lines of 41 crystals, half of the frequencies were within 1.6% and nine in ten within 7%, soft ones worst, but no intensity was compared with a measurement."}, "notes": ["By symmetry, the optical modes are 2E2, seen in Raman spectra alone; A1 + E1, seen in both Raman and infrared spectra; and 2B1, seen in neither.", "The lines are at their harmonic, transverse frequencies. Stability away from Γ wasn't calculated. Intensities are areas, averaged over directions and for a mole of the formula as it's written. A relative one has the largest as 100, and is null where symmetry forbids the line. Brackets give the direction of the field that is absorbed. Only the main shares of the kinetic energy are given. A line with no motion named may still stretch bonds."], "caution": "Some of these results are doubtful; see the notes after them.", "values": {"infrared_active_lines": 2, "strongest_line_cm-1": null}, "structure": {"cell": {"a": 4.291, "c": 7.054}, "sites": [["In", "2b", "1/3", "2/3", 0], ["As", "2b", "1/3", "2/3", 0.3742]], "relaxed_in": "r²SCAN+rVV10", "starting_structure": "a calculated one from the Open Quantum Materials Database"}, "ground_state": {"method": "r²SCAN+rVV10", "program": "dft", "energy_above_hull_meV_per_atom": 7, "magnetic_order": "none"}, "notes_on_the_results": {"notes": ["In r²SCAN+rVV10 the least direct gap is only 0.18 eV, which is too small for us to rely on the response to a field. So the spectrum's numbers are only as calculated, and none but the number of lines counts as a value.", "The Born charges, as means over directions and each element's atoms, are 2.52 for In and −2.52 for As.", "The highest longitudinal wave lies at 237 cm⁻¹.", "The remaining notes are on the crystal's structure and ground state.", "The crystal lies 7 meV per atom above another structure of this formula, a measured one (COD 1537448) in space group F-43m.", "In r²SCAN+rVV10, a gap as narrow as this crystal's is often half the real one, or less."]}, "run_times": {"this_property": ["r²SCAN+rVV10 finite-difference Γ-point phonons with their ground state (4 atoms, 486 k-points): 20 s on 16 vCPUs (AMD EPYC).", "r²SCAN DFPT permittivity and Born charges with their ground state (4 atoms, 486 k-points, 3,240-point k-mesh for the field's response in a reduced basis): 4.8 min on 4 vCPUs (AMD EPYC).", "Together these used 24 vCPU-minutes."]}}